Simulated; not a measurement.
{"formula": "Sr4GeI4", "space_group": "C2/m", "property": "Bader charges", "method": {"name": "r²SCAN+rVV10, with Bader's analysis of the density", "program": "our DFT code", "known_error": "In our tests on over 100 crystals, our DFT code's and VASP's mean charges of an element differed by 0.01 e in the median, and by about 0.3 e at most, in perchlorates, where our DFT code's match a calculation with all the electrons."}, "notes": ["A Bader charge is not an oxidation state: in a salt it's usually smaller, and in an alloy it also counts how the atoms share the space.", "Our own script averages the atoms' charges, and gives any maximum of the density on a bond between two like atoms of a non-metal or metalloid to those atoms.", "The values leave out spin–orbit coupling."], "caution": "The crystal's structure or ground state is in some doubt; see the notes after the results.", "structure": {"cell": {"a": 15.651, "b": 4.681, "c": 11.345, "beta": 119.62}, "sites": [["Sr", "4i", 0.1813, 0, 0.277], ["Sr", "4i", 0.417, 0, 0.0911], ["Ge", "2a", 0, 0, 0], ["I", "4i", 0.1928, 0, 0.7943], ["I", "4i", 0.3918, 0, 0.5812]], "relaxed_in": "r²SCAN+rVV10", "starting_structure": "a calculated one from the Alexandria database"}, "values": {"mean_charges_e": {"Sr": 1.43, "Ge": -2.4, "I": -0.83}, "mean_basin_volumes_Å3": {"Sr": 21.5, "Ge": 51.6, "I": 55.0}}, "ground_state": {"method": "r²SCAN+rVV10", "program": "our DFT code", "energy_above_hull_meV_per_atom": 0, "magnetic_order": "none"}, "notes_on_the_results": {"notes": ["The remaining notes are on the crystal's structure and ground state.", "At its size, the gap in r²SCAN+rVV10 is typically 20 to 40% too narrow, by our tests, and can be under half the real one."]}, "run_times": {"this_property": ["Our DFT code, r²SCAN+rVV10 single point with Bader charges (9 atoms, 108 k-points): 72 s on 4 vCPUs (Intel Xeon)."]}}